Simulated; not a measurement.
{"formula": "CuN4O10", "space_group": "P2_1/m", "property": "electric field gradients and quadrupole couplings", "method": {"name": "r²SCAN+U+rVV10 (U = 3 eV on Cu)", "program": "dft", "known_error": "In our tests on 74 crystals, none a known magnet or with a U, 83 quadrupole couplings lay typically 10% from the measured ones, but small ones can be far off, and in four salts with nearly degenerate d orbitals Fe's Mössbauer splittings were mostly 1.6 to 3 times too large."}, "notes": ["The gradients are for atoms at rest. Vzz is the tensor's principal value of largest size. A coupling is the size of eQVzz/h, for the isotope's tabulated quadrupole moment Q (Stone, IAEA, INDC(NDS)-0833, 2021). A site's number counts its element's sites in the structure's order.", "The gradients are those of the magnetic state, whose order, uneven filling of the orbitals or slight distortion can give a site a gradient or an asymmetry that the structure's symmetry forbids. Where it makes a site's atoms differ, the largest is given. An NQR line leaves out the hyperfine field of that order, which would split it.", "The remaining notes are on the crystal's structure and ground state.", "In our tests on ten oxides and oxychlorides of divalent Cu, the gap in r²SCAN with a U missed measured ones by 0.4 eV on average, and was from 1.0 too narrow to 0.4 too wide.", "r²SCAN+U+rVV10 can choose the wrong magnetic order, or give one to a crystal that really has none."], "caution": "Some of these results are doubtful; see the notes after them.", "values": {"sites": {"Cu": {"Vzz_1e21_V_per_m2": -14.9, "asymmetry": 0.05, "Vzz_axis": "at 87° to its shortest bond (to O)", "isotope": "63Cu", "quadrupole_coupling_size_MHz": 79.3, "highest_NQR_line_MHz": 39.6}, "N1": {"Vzz_1e21_V_per_m2": -0.83, "asymmetry": 0.84, "isotope": "14N", "quadrupole_coupling_size_MHz": 0.41, "highest_NQR_line_MHz": 0.393}, "N2": {"Vzz_1e21_V_per_m2": -11.9, "asymmetry": 0.03, "isotope": "14N", "quadrupole_coupling_size_MHz": 5.9, "highest_NQR_line_MHz": 4.46}, "N3": {"Vzz_1e21_V_per_m2": 0.92, "asymmetry": 0.45, "isotope": "14N", "quadrupole_coupling_size_MHz": 0.455, "highest_NQR_line_MHz": 0.392}, "O1": {"Vzz_1e21_V_per_m2": -21.2, "asymmetry": 0.85, "isotope": "17O", "quadrupole_coupling_size_MHz": 13.1, "highest_NQR_line_MHz": 3.55}, "O2": {"Vzz_1e21_V_per_m2": -4.26, "asymmetry": 0.12, "isotope": "17O", "quadrupole_coupling_size_MHz": 2.64, "highest_NQR_line_MHz": 0.789}, "O3": {"Vzz_1e21_V_per_m2": 21.8, "asymmetry": 0.49, "isotope": "17O", "quadrupole_coupling_size_MHz": 13.5, "highest_NQR_line_MHz": 3.88}, "O4": {"Vzz_1e21_V_per_m2": 21.4, "asymmetry": 0.29, "isotope": "17O", "quadrupole_coupling_size_MHz": 13.3, "highest_NQR_line_MHz": 3.91}, "O5": {"Vzz_1e21_V_per_m2": 20.2, "asymmetry": 0.99, "isotope": "17O", "quadrupole_coupling_size_MHz": 12.5, "highest_NQR_line_MHz": 3.31}, "O6": {"Vzz_1e21_V_per_m2": 19.9, "asymmetry": 0.62, "isotope": "17O", "quadrupole_coupling_size_MHz": 12.3, "highest_NQR_line_MHz": 3.47}}}, "structure": {"cell": {"a": 4.619, "b": 11.009, "c": 6.884, "beta": 99.67}, "sites": [["Cu", "2a", 0, 0, 0], ["N", "2e", 0.1387, 0.25, 0.0655], ["N", "2e", 0.658, 0.25, 0.4279], ["N", "4f", 0.4889, 0.5607, 0.2855], ["O", "2e", 0.2645, 0.25, 0.9241], ["O", "2e", 0.881, 0.25, 0.5096], ["O", "4f", 0.0684, 0.1534, 0.1473], ["O", "4f", 0.2231, 0.5916, 0.2188], ["O", "4f", 0.3886, 0.519, 0.795], ["O", "4f", 0.386, 0.1144, 0.5648]], "relaxed_in": "r²SCAN+U+rVV10 (U = 3 eV on Cu)", "starting_structure": "a calculated one from the Open Quantum Materials Database"}, "ground_state": {"method": "r²SCAN+U+rVV10", "program": "dft", "energy_above_hull_meV_per_atom": 17, "magnetic_order": "antiferromagnetic"}, "notes_on_the_results": {"notes": ["Among the atoms of Cu, Vzz lies along 2 different directions.", "By Löwdin's projections, Cu's d orbitals hold 9.25 electrons, and dxy + dx²−y² − (dxz + dyz)/2 − dz² is −0.65, with z along the axis of Vzz. These counts move charge from anions to cations, so they compare only between sites with like neighbours, and to about 0.03 electron. A positive imbalance makes Vzz more positive, but uneven p orbitals, which aren't counted, often outweigh it.", "Where the asymmetry is near 1, Vzz's sign and axis say little.", "The remaining notes are on the crystal's structure and ground state.", "The electrons with a U may settle in several states, and this is the lowest that a search found in this cell."]}, "run_times": {"this_property": ["r²SCAN+U+rVV10 single point with electric field gradients (30 atoms, 120 k-points, spin-polarised): 66 s on 16 vCPUs (Intel Xeon).", "r²SCAN+U+rVV10 single point (30 atoms, 120 k-points, spin-polarised): 1.7 min on 16 vCPUs (Intel Xeon).", "Together these used 45 vCPU-minutes."]}}